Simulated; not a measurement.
{"formula": "Y3Au3Bi4", "space_group": "I-43d", "property": "refractive index and optical absorption", "method": {"name": "r²SCAN with spin–orbit coupling, by independent particles, with the shift that would give HSE06's gap without the coupling, and without excitons, local fields or phonons", "program": "dft", "known_error": "In our tests it missed 15 measured gaps of compounds of Tl, Pb or Bi by 0.4 eV on average, mostly too low, and eight refractive indices were 4% too high."}, "notes": ["Each transition is smeared by 0.1 eV, which limits how well an onset is placed.", "The remaining notes are on the crystal's structure and ground state.", "Without spin–orbit coupling, the gap in r²SCAN+rVV10 of a compound of Pb, Bi or Po can be far wider than the real one, as it is in PbTe and Bi₂Te₃.", "With spin–orbit coupling a gap in r²SCAN+rVV10 is usually too narrow, so it needn't be nearer the real one than the gap without."], "caution": "Some of these results are doubtful; see the notes after them.", "structure": {"cell": {"a": 10.061}, "sites": [["Y", "12a", 0.375, 0, 0.25], ["Au", "12b", 0.875, 0, 0.25], ["Bi", "16c", 0.0904, 0.0904, 0.0904]], "relaxed_in": "r²SCAN+rVV10", "starting_structure": "a calculated one from the Alexandria database"}, "values": {"refractive_index_at_long_wavelengths": 5.35, "electronic_permittivity": 28.6, "refractive_index_at_589_nm": 4.64, "abbe_number": null, "onset_of_direct_absorption_at_1_per_μm_eV": 0.78, "onset_above_band_gap_eV": 0.22, "onset_of_direct_absorption_at_10_per_μm_eV": 0.99, "direct_absorption_at_589_nm_per_μm": 69, "efficiency_of_an_ideal_solar_cell_0.5_μm_thick_by_direct_absorption_percent": 15.4}, "ground_state": {"method": "r²SCAN+rVV10", "program": "dft", "energy_above_hull_meV_per_atom": 0, "magnetic_order": "none"}, "notes_on_the_results": {"notes": ["Every transition is moved up by 0.19 eV, which without the coupling would make the least direct gap 0.91 eV, as in HSE06. The coupling narrows r²SCAN's least direct gap by 0.20 eV, to 0.52 eV, which the shift makes 0.71 eV. It narrows r²SCAN's band gap by 0.18 eV, and the same change turns the 0.75 eV in HSE06 into 0.56 eV.", "Up to 8 eV, the mean ε₂, smoothed by 0.1 eV, has a peak of 31 at 1.4 eV.", "Light of 589 nm lies above the direct gap, so the index there is the real part of a complex one, which we haven't tested and which can change fast with the wavelength. The index doesn't rise from 656 nm to 486, where it is 4.93 and 3.74, so it has no Abbe number.", "Sunlight (AM1.5G) offers 64.1 mA/cm² above the band gap of 0.56 eV, of which a film 500 nm thick on a mirror, with no reflection at its front, absorbs 56.8 by direct transitions. With only the radiative loss of a perfect absorber with that gap, a film's efficiency would be 15.4%.", "Without the coupling, by the same functional and shift, absorption would reach 1 per μm at 1.01 eV, which is 0.26 eV above its band gap of 0.75 eV; at 589 nm the absorption would be 66 per μm and the index 4.59; a film's efficiency would be 20.8%.", "The remaining notes are on the crystal's structure and ground state.", "The ground state's band edges weren't searched for again with spin–orbit coupling, so its gap with that may be too wide."]}, "run_times": {"this_property": ["r²SCAN single point, 2 runs (20 atoms): 17 s (3×3×3 k-mesh) and 31 s (5×5×5 k-mesh) on 4 vCPUs (AMD EPYC).", "r²SCAN single point with band energies, 3 runs (20 atoms, 4×4×4 k-mesh): from 13 s (bands at 20 k-points) to 18 s (bands at 19 k-points) on 16 vCPUs (AMD EPYC), summing to 47 s.", "HSE06 single point with band energies (20 atoms, 3×3×3 k-mesh, bands at 5 k-points): 64 s on 16 vCPUs (AMD EPYC).", "r²SCAN+SOC single point with band energies (20 atoms, 3×3×3 k-mesh, with a search for the band edges over many further k-points): 30 s on 16 vCPUs (AMD EPYC).", "r²SCAN+SOC ground state and band symmetries (20 atoms, 4×4×4 k-mesh): 4.5 min on 16 vCPUs (AMD EPYC).", "r²SCAN+SOC single point with independent-particle optics (20 atoms, 4×4×4 k-mesh, 16×16×16 k-mesh for the optics, 546 bands): 23 min on 16 vCPUs (AMD EPYC).", "r²SCAN single point with independent-particle optics (20 atoms, 4×4×4 k-mesh, 16×16×16 k-mesh for the optics, 273 bands): 2.9 min on 16 vCPUs (AMD EPYC).", "r²SCAN single point with independent-particle optics (20 atoms, 4×4×4 k-mesh, 273 bands, k·p interpolation between the k-points): 2.2 min on 4 vCPUs (AMD EPYC).", "Together these used 8.8 vCPU-hours."]}}